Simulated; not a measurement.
{"material": "amorphous SiO₂/largely crystalline HfO₂ with an oxide layer of 75% Dy and 25% Na", "family": "dipole layers between amorphous silica and largely crystalline hafnia", "design": {"dopant": "Na", "codopant": "Dy", "share": 75}, "added_cations_1e14_per_cm2": {"Dy": 5.44, "Na": 1.81}, "method": "Learned potentials made this structure. NEP89 quenched the two films, and PET-MAD relaxed them, and then, with every mass set to 25 u, melted the middle of the stack at 5000 K, held it at 3200 K for 4.5 ps, cooled it to 1400 K in 9 ps and then to 100 K, and relaxed it. r²SCAN in our DFT code at 500 eV (PAW, Γ point, dipole correction) then relaxed it for up to 12 steps, towards 0.12 eV/Å. Atoms tagged 0 stayed where the potentials put them, and those tagged 2 moved as one body. The undoped stacks' and crystalline oxides' values were calculated beforehand in our DFT code, with the same PAW files. A threshold shift is the vacuum step of a blank, which is the same stack with a layer of HfO₂, less this stack's. The learned potential is poor for open 4f shells, so it melted Y in place of Dy, and only the DFT relaxation tells the two apart. There Dy is trivalent, with its 4f electrons held in the core, so their levels are left out of the gap.", "check_against_measurements": "This method missed its check: for six elements, differences between mean shifts were 0.32 V off, where 0.25 was allowed and predicting no change gives 0.44. That supports a large change's direction, and not its size. The other quantities are unchecked. Measured with Dy alone, in other stacks: about −0.25 V from a 1 nm cap, of which an unknown share reached the interface (Van Elshocht et al., Journal of Vacuum Science and Technology B 27, 209, 2009). No measured shift was compared for Na.", "limits": "There is no silicon channel, gate metal or fixed charge, and the layer was put at the interface by hand. The potentials have no explicit long-range electrostatics. PET-MAD's energies favour large dipoles more than r²SCAN's do, so it probably exaggerates differences between layers. The slab's free faces can set its gap. The melt's height is fixed by an assumed volume for each oxide, which the added thickness mostly repeats.", "note": "This is one small glass. Its step scatters from glass to glass by 0.6 to 1.2 V, depending on the layer, so only the mean of many is a prediction. A state's shares are as our DFT code divides it among the atoms, and another division would give other shares.", "caution": "Some of these results are doubtful; see the notes after them.", "zero_of_the_shifts": "The blank only adds HfO₂ to HfO₂, which should shift nothing, yet its vacuum step lies 0.26 ± 0.05 V from that of the stack with no layer, for an unknown cause. So the zero of these shifts is unsure by about that much, and those from the blank were mostly more negative than the measured ones.", "threshold_shift_of_all_cells_V": {"mean": -0.84, "standard_error": 0.089, "cells": 127, "mean_from_the_stack_with_no_layer": -0.579}, "r2SCAN": {"vacuum_step_hafnia_less_silica_eV": -0.561, "slab_gap_eV": 3.965, "highest_filled_state_shares": {"Si": 0.0, "O": 0.94, "Hf": 0.04, "Dy": 0.01, "Na": 0.0}, "lowest_empty_state_shares": {"Si": 0.27, "O": 0.65, "Hf": 0.03, "Dy": 0.03, "Na": 0.02}, "threshold_shift_V": -0.912, "largest_force_left_eV_per_angstrom": 0.159, "dopants": {"Dy": {"effective_coordination_number": 5.14, "oxygen_bond_angstrom": 2.23, "share_of_its_oxygens_on_Si": 0.4, "share_of_its_oxygens_on_Hf": 0.6}, "Na": {"effective_coordination_number": 4.9, "oxygen_bond_angstrom": 2.412, "share_of_its_oxygens_on_Si": 0.73, "share_of_its_oxygens_on_Hf": 0.45}}, "Si_O_Si_bridges": 42, "oxygens_on_one_Si": 11, "O_O_bonds": 0}, "structure_from_the_learned_potentials": {"cell_angstrom": [10.5, 10.5, 29.0], "elements": "Si Si O O O O O Si O O Si O O O Si O O O Si O O Si Si O O O O Si O O O O Si O Si O Si O Si O O O O O Si O Si Si Si O O Si Si O O O O O O Si O O O O O Si O Si Si O Si O O O O Hf O Hf Hf Hf O O O O O O Hf Hf Hf O O O Hf Hf Hf O O O O O Hf O O O O Hf Hf O O Hf O Hf O O O Hf Hf O O O Hf Hf O O Hf O Hf Hf O Hf O Hf O O O O O O O O O O O O Dy O Dy O O Dy O O O Na Dy O Dy O Dy O O Na", "tags": "000111010100000011001001000110110001111011011111100000000101101100010110222122122112112112122112112122221111222212121212121111222122111111112222111111111111111111", "positions_angstrom": [[7.484, 8.54, 6.282], [7.099, 0.85, 6.271], [1.597, 6.34, 5.94], [7.039, 1.942, 11.907], [4.932, 4.685, 12.011], [8.547, 9.679, 11.898], [4.735, 9.194, 8.949], [2.021, 8.836, 11.771], [6.748, 2.186, 5.404], [10.458, 1.142, 11.308], [2.865, 2.581, 6.407], [6.34, 3.605, 7.515], [8.898, 7.745, 6.329], [1.711, 3.65, 5.97], [1.023, 4.974, 6.582], [5.766, 0.5, 7.171], [9.721, 6.076, 16.339], [10.392, 5.933, 12.729], [5.43, 6.338, 6.046], [4.28, 2.982, 5.767], [4.928, 2.457, 10.528], [6.027, 9.98, 8.421], [9.657, 0.68, 8.101], [8.11, 5.043, 12.839], [5.428, 6.012, 7.661], [2.886, 7.628, 7.897], [1.308, 4.886, 8.184], [3.779, 2.705, 15.035], [1.046, 6.37, 10.459], [9.919, 5.189, 6.39], [6.451, 0.365, 9.739], [10.071, 3.553, 13.93], [6.574, 5.019, 8.298], [10.076, 2.051, 8.895], [5.82, 3.424, 5.974], [1.558, 3.003, 10.142], [5.91, 1.205, 11.043], [4.98, 3.637, 14.478], [1.356, 6.05, 12.026], [6.456, 7.503, 5.616], [3.797, 1.301, 14.191], [9.83, 3.693, 11.239], [7.07, 8.876, 7.83], [2.65, 9.958, 12.736], [4.879, 4.096, 10.507], [6.263, 4.716, 9.84], [9.595, 4.464, 12.702], [4.111, 10.409, 13.362], [9.746, 10.154, 11.007], [3.097, 2.569, 8.007], [2.08, 8.963, 5.811], [1.762, 10.338, 6.641], [2.645, 7.499, 6.292], [8.332, 1.097, 7.291], [2.472, 10.2, 8.085], [7.482, 9.965, 5.471], [10.321, 6.966, 8.34], [2.744, 8.725, 10.346], [4.007, 6.961, 5.603], [10.17, 6.942, 9.916], [0.466, 9.052, 11.339], [2.395, 1.121, 5.886], [9.537, 10.113, 9.349], [3.591, 4.567, 9.638], [0.201, 0.15, 6.971], [9.241, 6.435, 7.219], [7.943, 5.784, 7.911], [0.033, 2.491, 10.383], [3.154, 8.936, 8.819], [8.866, 7.1, 10.698], [2.36, 3.771, 8.952], [5.884, 4.93, 5.318], [5.626, 4.093, 21.665], [5.629, 7.593, 21.659], [8.154, 0.6, 21.86], [0.341, 4.094, 19.455], [8.151, 7.598, 21.856], [4.37, 0.593, 23.243], [0.238, 0.758, 19.556], [9.62, 4.096, 23.255], [2.9, 7.59, 21.85], [9.575, 5.689, 19.525], [1.525, 5.755, 20.074], [0.379, 0.606, 21.661], [7.017, 9.503, 16.189], [4.02, 2.528, 16.595], [4.371, 4.091, 23.248], [5.288, 0.506, 19.565], [2.575, 9.341, 18.057], [5.66, 2.345, 23.622], [6.776, 9.312, 19.831], [0.375, 4.093, 21.672], [9.62, 7.596, 23.244], [8.115, 2.317, 18.513], [5.65, 4.182, 19.577], [3.22, 2.339, 23.677], [1.757, 6.109, 15.398], [1.808, 9.165, 16.267], [0.411, 9.348, 23.606], [6.852, 2.393, 20.101], [1.788, 9.344, 22.138], [0.378, 7.592, 21.661], [2.904, 0.596, 21.852], [3.221, 9.341, 23.664], [1.784, 4.017, 17.814], [7.773, 9.417, 17.985], [2.858, 2.232, 18.217], [1.444, 0.801, 17.978], [8.47, 5.851, 23.676], [9.623, 0.597, 23.246], [5.63, 0.603, 21.663], [1.784, 2.343, 22.151], [1.492, 7.37, 17.996], [5.659, 9.344, 23.61], [1.604, 2.374, 19.994], [7.036, 5.846, 22.148], [5.756, 8.008, 15.589], [8.151, 4.096, 21.868], [9.162, 0.439, 18.346], [3.221, 5.846, 23.674], [0.268, 7.354, 19.556], [7.038, 9.348, 22.147], [3.92, 0.406, 18.033], [6.666, 0.819, 18.094], [5.344, 7.59, 19.403], [2.416, 3.524, 14.79], [4.368, 7.591, 23.238], [1.783, 5.84, 22.15], [8.472, 9.347, 23.674], [0.516, 7.649, 15.882], [0.41, 5.848, 23.622], [7.036, 2.347, 22.153], [1.208, 9.352, 19.835], [4.4, 5.692, 19.069], [4.21, 9.252, 19.888], [4.357, 2.497, 19.515], [6.765, 5.898, 20.027], [4.123, 8.039, 17.669], [9.568, 2.447, 19.923], [9.584, 3.619, 17.678], [8.472, 2.346, 23.682], [5.659, 5.845, 23.615], [0.412, 2.343, 23.625], [2.9, 4.092, 21.866], [6.564, 3.655, 13.022], [6.879, 7.321, 14.238], [3.154, 6.062, 17.298], [4.716, 9.371, 14.425], [6.901, 3.964, 18.017], [8.58, 7.701, 12.959], [5.02, 0.252, 12.055], [10.045, 8.274, 14.376], [2.165, 4.756, 12.344], [1.506, 2.453, 12.956], [8.191, 5.866, 17.896], [2.179, 7.382, 12.548], [0.394, 4.297, 15.884], [6.64, 7.502, 17.754], [3.581, 5.386, 13.905], [9.312, 8.105, 18.301], [4.545, 6.337, 15.604], [5.369, 0.607, 16.239]]}, "structure_after_r2SCAN": {"cell_angstrom": [10.5, 10.5, 29.0], "elements": "Si Si O O O O O Si O O Si O O O Si O O O Si O O Si Si O O O O Si O O O O Si O Si O Si O Si O O O O O Si O Si Si Si O O Si Si O O O O O O Si O O O O O Si O Si Si O Si O O O O Hf O Hf Hf Hf O O O O O O Hf Hf Hf O O O Hf Hf Hf O O O O O Hf O O O O Hf Hf O O Hf O Hf O O O Hf Hf O O O Hf Hf O O Hf O Hf Hf O Hf O Hf O O O O O O O O O O O O Dy O Dy O O Dy O O O Na Dy O Dy O Dy O O Na", "tags": "000111010100000011001001000110110001111011011111100000000101101100010110222122122112112112122112112122221111222212121212121111222122111111112222111111111111111111", "positions_angstrom": [[7.484, 8.54, 6.282], [7.099, 0.85, 6.271], [1.597, 6.34, 5.94], [7.287, 1.833, 11.804], [5.022, 4.938, 11.899], [8.606, 9.635, 11.89], [4.735, 9.194, 8.949], [2.093, 8.838, 11.792], [6.748, 2.186, 5.404], [10.514, 1.131, 11.296], [2.865, 2.581, 6.407], [6.34, 3.605, 7.515], [8.898, 7.745, 6.329], [1.711, 3.65, 5.97], [1.023, 4.974, 6.582], [5.766, 0.5, 7.171], [10.072, 5.819, 16.026], [10.587, 5.871, 12.695], [5.43, 6.338, 6.046], [4.28, 2.982, 5.767], [5.06, 2.548, 10.75], [6.027, 9.98, 8.421], [9.657, 0.68, 8.101], [8.382, 4.9, 13.046], [5.428, 6.012, 7.661], [2.886, 7.628, 7.897], [1.308, 4.886, 8.184], [4.19, 2.614, 14.877], [1.151, 6.356, 10.412], [9.919, 5.189, 6.39], [6.474, 0.406, 9.68], [10.521, 3.388, 13.758], [6.574, 5.019, 8.298], [10.076, 2.051, 8.895], [5.82, 3.424, 5.974], [1.596, 2.966, 10.13], [6.047, 1.179, 11.055], [5.32, 3.484, 14.138], [1.53, 6.021, 11.973], [6.456, 7.503, 5.616], [4.139, 1.111, 14.248], [9.858, 3.709, 11.167], [7.07, 8.876, 7.83], [2.803, 9.949, 12.717], [4.88, 4.167, 10.501], [6.316, 4.684, 9.833], [9.843, 4.376, 12.714], [4.312, 10.267, 13.326], [9.804, 10.143, 11.018], [3.097, 2.569, 8.007], [2.08, 8.963, 5.811], [1.762, 10.338, 6.641], [2.645, 7.499, 6.292], [8.332, 1.097, 7.291], [2.472, 10.2, 8.085], [7.482, 9.965, 5.471], [10.321, 6.966, 8.34], [2.745, 8.727, 10.333], [4.007, 6.961, 5.603], [10.231, 6.837, 9.915], [0.532, 9.075, 11.417], [2.395, 1.121, 5.886], [9.583, 10.108, 9.35], [3.622, 4.55, 9.575], [0.201, 0.15, 6.971], [9.241, 6.435, 7.219], [7.943, 5.784, 7.911], [0.059, 2.472, 10.377], [3.154, 8.936, 8.819], [8.944, 6.977, 10.724], [2.359, 3.763, 8.943], [5.884, 4.93, 5.318], [6.138, 3.902, 21.395], [6.14, 7.403, 21.389], [8.665, 0.409, 21.59], [0.807, 3.912, 19.206], [8.662, 7.407, 21.586], [4.881, 0.402, 22.973], [0.744, 0.57, 19.294], [10.131, 3.905, 22.984], [3.411, 7.399, 21.58], [10.066, 5.55, 19.2], [2.005, 5.584, 19.798], [0.89, 0.415, 21.391], [7.382, 9.327, 15.937], [4.524, 2.589, 16.434], [4.882, 3.9, 22.978], [5.812, 0.332, 19.283], [3.068, 9.182, 17.77], [6.171, 2.154, 23.352], [7.333, 9.112, 19.545], [0.887, 3.902, 21.402], [10.131, 7.406, 22.973], [8.616, 2.106, 18.262], [6.142, 3.992, 19.316], [3.732, 2.148, 23.407], [2.116, 5.977, 15.287], [2.23, 8.986, 16.044], [0.923, 9.157, 23.336], [7.353, 2.187, 19.834], [2.299, 9.153, 21.868], [0.889, 7.401, 21.391], [3.415, 0.405, 21.582], [3.732, 9.15, 23.394], [2.237, 3.836, 17.606], [8.278, 9.213, 17.661], [3.358, 2.06, 17.999], [1.954, 0.629, 17.726], [8.981, 5.66, 23.406], [10.134, 0.406, 22.976], [6.142, 0.412, 21.393], [2.295, 2.152, 21.881], [2.033, 7.216, 17.804], [6.17, 9.153, 23.34], [2.102, 2.19, 19.737], [7.547, 5.655, 21.878], [6.03, 7.846, 15.471], [8.662, 3.906, 21.598], [9.665, 0.232, 18.106], [3.732, 5.655, 23.404], [0.763, 7.176, 19.296], [7.55, 9.157, 21.876], [4.44, 0.261, 17.73], [7.186, 0.625, 17.812], [5.863, 7.41, 19.152], [2.809, 3.392, 14.615], [4.88, 7.4, 22.968], [2.295, 5.65, 21.88], [8.984, 9.156, 23.404], [0.796, 7.52, 15.85], [0.921, 5.657, 23.352], [7.547, 2.156, 21.883], [1.708, 9.177, 19.577], [4.907, 5.519, 18.854], [4.756, 9.089, 19.615], [4.858, 2.298, 19.294], [7.284, 5.688, 19.755], [4.63, 7.86, 17.402], [10.065, 2.25, 19.674], [10.043, 3.443, 17.454], [8.983, 2.155, 23.412], [6.171, 5.654, 23.345], [0.923, 2.152, 23.355], [3.411, 3.901, 21.595], [6.756, 3.718, 12.605], [7.09, 7.192, 14.053], [3.57, 5.825, 17.138], [4.931, 9.142, 14.272], [7.366, 3.735, 17.75], [8.828, 7.675, 12.966], [5.17, 0.182, 12.0], [10.324, 8.221, 14.38], [2.354, 4.724, 12.214], [1.838, 2.33, 12.794], [8.627, 5.604, 17.601], [2.3, 7.37, 12.504], [0.828, 4.119, 15.684], [7.158, 7.318, 17.513], [3.833, 5.315, 13.792], [9.952, 7.95, 17.77], [4.941, 6.08, 15.476], [5.934, 0.571, 15.942]]}, "notes_on_the_results": {"known_limit": "Where our DFT code holds a lanthanide's 4f shell in the core, it uses pslibrary's PAW files with an added f projector. That projector was set by agreement with VASP, so a repeat in VASP isn't wholly independent. "}, "run_times": ["melt and quench of 2 cells with the learned potential PET-MAD, 64 runs (162 atoms): 2,286 to 7,151 s each on 4 vCPUs (AMD EPYC, Intel Xeon).", "r²SCAN relaxation in our DFT code, 127 runs (162 atoms): 120 to 1,140 s each on 16 vCPUs (AMD EPYC, Intel Xeon).", "HSE06 single point in our DFT code, 4 runs (162 atoms): 818 to 1,476 s each on 16 vCPUs (Intel Xeon)."]}